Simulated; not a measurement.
{"formula": "Sn5W8O22", "space_group": "P6_3/m", "property": "point defect", "of": {"defect": "O vacancy", "site": ["O", "2a", 0, 0, 0.25]}, "method": {"name": "DD-RSH-CAM supercell at one k-point, with the atoms held where r²SCAN left them after a search in PBEsol, and corrected for its size", "program": "VASP 6.6.1, with our DFT code for the band gap and the permittivities, and pydefect 0.10.1 for the correction", "known_error": "Seven anion vacancies' levels were 0.2 eV from measured ones on average."}, "notes": ["The remaining notes are on the crystal's structure and ground state.", "The gap in r²SCAN is typically 20 to 30% too narrow, by our tests."], "caution": "Some of these results are doubtful; see the notes after them.", "values": {"host_band_gap_eV": 2.67, "stable_charges": [2, 1, 0], "transition_levels": [{"charges": "+2/+1", "above_valence_band_eV": 1.25, "below_conduction_band_eV": 1.42}, {"charges": "+1/0", "above_valence_band_eV": 1.61, "below_conduction_band_eV": 1.06}]}, "structure": {"cell": {"a": 7.735, "c": 18.634}, "sites": [["Sn", "4f", "1/3", "2/3", 0.0681], ["Sn", "6h", 0.1153, 0.3109, 0.25], ["W", "4f", "1/3", "2/3", 0.6702], ["W", "12i", 0.0561, 0.2225, 0.5599], ["O", "2a", 0, 0, 0.25], ["O", "6h", 0.4656, 0.1657, 0.25], ["O", "12i", 0.0563, 0.2334, 0.1224], ["O", "12i", 0.1219, 0.465, 0.6246], ["O", "12i", 0.1336, 0.72, 0.0029]], "relaxed_in": "r²SCAN", "starting_structure": "a calculated one from the Open Quantum Materials Database"}, "ground_state": {"method": "r²SCAN", "program": "our DFT code", "energy_above_hull_meV_per_atom": 6, "magnetic_order": "none"}, "notes_on_the_results": {"notes": ["Charges from +2 to −2 were calculated, in a supercell of 210 atoms whose images lie 13.4 Å apart. There, at one mean-value k-point, away from Γ, VASP relaxed 17 defect structures with PBEsol, and then, with r²SCAN, the best at each charge that the defect held. A relaxation stops, often at its first step in the second functional, once it is predicted to gain under 4 meV more in the first or 8 meV in the second, and that gain is counted. One that runs out of steps may have up to 50 meV left. The size correction (after Kumagai and Oba) uses a static permittivity of 16 to 25 by axis. Of three sites it is on the one that is lowest at a charge of 0, by 0.69 and 1.38 eV in PBEsol. Its other charges were started only there, and on another site its levels may differ. Of the five sites that O has, only three were calculated.", "VASP then ran DD-RSH-CAM on five of the defect's structures and on the perfect cell, with the atoms held. Those are the states that were stable in r²SCAN or might become so, and the hybrid hasn't tested any other charge. The valence-band top is the perfect cell's highest level, moved by r²SCAN's step from its k-point to the true top, and the gap of 2.7 eV is DD-RSH-CAM's by our DFT code. These values leave out spin–orbit coupling, which narrows the ground state's gap by 0.07 eV. DD-RSH-CAM's share of exact exchange falls from 100% at short range to 15% at long range, which is the inverse of the crystal's electronic permittivity, and is half way between at 0.4 Å. Where a band edge is made of d levels whose shell isn't full, DD-RSH-CAM's gap can be far too wide: by 1 to 3 eV in the monoxides from MnO to NiO (Liu et al., 2020, J. Phys.: Condens. Matter 32, 015502). In our tests it is 0.7 eV too wide in TiO₂, whose shell is empty, and in LiCoO₂, whose cobalt has no moment, it is 6.5 eV where HSE06 gives 4.2.", "A carrier is widely spread in the hybrid. In so small a cell its exchange with itself and the size correction then make its level too deep, so that isn't settled.", "A charge of −1 or −2 isn't counted, since its last carriers are probably the band's own, which only so small a cell holds near the defect.", "As the Fermi level rises through the gap, the defect's charge seems to go from +2 to +1, then 0, then −1, then −2. (+2/+1) lies 1.25 eV above the valence-band top and 1.42 eV below the conduction-band bottom. (+1/0) lies 1.61 eV above the valence-band top and 1.06 eV below the conduction-band bottom. (0/−1) isn't settled, and came out 2.39 eV above the valence-band top and 0.28 eV below the conduction-band bottom. (−1/−2) isn't settled, and came out 2.62 eV above the valence-band top and 0.05 eV below the conduction-band bottom.", "Counting from the valence-band top, the study from r²SCAN's energies, in HSE06's gap of 2.4 eV, has (+2/+1) at 1.04 eV; (+1/0) at 1.35 eV. That puts (+2/+1) 1.31 eV and (+1/0) 1.01 eV below HSE06's conduction-band bottom.", "At a charge of 0, its 3 nearest Sn (at first 2.11 Å away) move about 0.1 Å inwards. At a charge of −1, with one unpaired electron and 41% of the atoms' spin on six W, its 3 nearest Sn (at first 2.11 Å away) move about 0.1 Å inwards. At a charge of +1, with one unpaired electron and 58% of the atoms' spin on three Sn, its 3 nearest Sn (at first 2.11 Å away) move about 0.05 Å inwards. At a charge of −2, its 3 nearest Sn (at first 2.11 Å away) move about 0.1 Å inwards. At a charge of +2, its 3 nearest Sn (at first 2.11 Å away) move about 0.45 Å outwards.", "At a charge of −1 and −2 a carrier has a wide orbital, which in so small a cell gains up to 0.19 eV too much by exchange with itself, so it may be bound that much less.", "That near the conduction-band bottom, and at so high a charge, (−1/−2) may not lie in the gap at all, given the error of the correction for the cell's size."]}, "run_times": {"this_property": ["Our DFT code, r²SCAN DFPT permittivity and Born charges with their ground state (70 atoms, 32 k-points, further k-points of its own for the field's response): 10 s on one H100 GPU.", "Our DFT code, RPA@r²SCAN dielectric matrix at one q-point with its ground state (70 atoms, 1 k-point, 4,027 empty bands, 100 eV screening cutoff): 7.7 min on 16 vCPUs (AMD EPYC).", "Our DFT code, DD-RSH-CAM single point (70 atoms, 9 k-points): 3.6 min on 32 vCPUs (AMD EPYC).", "Our DFT code, DD-RSH-CAM's screened stand-in single point with band energies (70 atoms, 9 k-points, bands at 1 k-point): 4.7 min on 32 vCPUs (AMD EPYC).", "Our DFT code, HSE06 single point with band energies (70 atoms, 9 k-points, bands at 1 k-point): 3.8 min on 32 vCPUs (AMD EPYC).", "Our DFT code, r²SCAN single point with band energies (70 atoms, 32 k-points, bands at 4 k-points): 19 s on 16 vCPUs (AMD EPYC).", "Our DFT code, r²SCAN DFPT Γ-point phonons, permittivity and Born charges with their ground state (70 atoms, 32 k-points, further k-points of its own for the field's response): 17 min on 16 vCPUs (AMD EPYC).", "pydefect, finite-size charge corrections, 19 runs: 2 to 4 s each on 4 vCPUs, summing to 61 s.", "Its runs, timed or not, include those on the perfect crystal, and the semilocal search for the defect's structures."]}}